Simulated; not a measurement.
{"material": "amorphous Ga₉Se₉₁", "family": "selector and phase-change alloys", "design": {"base": "Se", "second": "Ga", "second_percent": 9, "third": null, "third_percent": 0, "fourth": null, "fourth_percent": 0}, "nominal_atomic_percent": {"Ga": 9.0, "Se": 91.0}, "method": "One cell of this glass. A learned potential (a NEP) made a melt of about 101 atoms at 1400 K. The DFT code then cooled it on r²SCAN+rVV10's own forces, from 1200 to 300 K at 14 K/ps under 0.3 GPa, at Γ, with large-core PAW datasets, a cutoff of 300 eV, a smearing of 0.15 eV, steps of 10 fs and a loose convergence of the electrons. It then relaxed the atoms and the volume at 0 K, with its usual datasets. One cell's values scatter about the glass's. The load was chosen to bring six trial glasses near their measured densities when a learned potential cooled them. So fast a quench leaves more disorder than a real glass has, and the composition may really crystallise or unmix. The DFT code calculated the cells in r²SCAN+rVV10 at Γ, without spin. A cell counts as relaxed if no force is over 0.15 eV/Å. A learned potential proposes how the ions follow a strain or a field, and directions in which it slides are pinned. That can leave one cell's modulus a fifth too high. The moduli are Voigt's averages, an upper bound. Neighbours are counted within 0.4 Å of the sum of their covalent radii but not across four-membered rings, and their means are over the atoms. The mean bond length averages each kind of bond's median. The formation energy is from the elements' crystals, in the same build and at the same cutoff but on their own k-meshes, with no correction. The electrons' responses are plain r²SCAN's. ε∞ and the Born charges are by perturbation theory, on a shifted 2×2×2 mesh. The spectrum is the DFT code's, of independent electrons on a 2×2×2 mesh, with the empty bands raised by HSE06's shift. Tauc's line is fitted where α is 100,000 to 400,000 per cm. The index is at 1550 nm, from that spectrum alone. The index leaves out the defects' absorption, below the Tauc gap or under 0.25 eV in r²SCAN. From that cut up to the foot of the range of Tauc's fit, or to 0.2 eV above the cut if that is higher, ε₂ is capped by a curve of Tauc's form, (1 − cut/E)², which is scaled to meet the spectrum there, so that ε₂ falls to zero with no step. That shape is a choice. The cut, and the share of ε₂ that the cap keeps, are the whole glass's. A nearly gapless cell's index can be a fifth from the others'. In plain r²SCAN this cell's gap is 1.28 eV at Γ, but 1.22 eV on the spectrum's mesh, so a gap at Γ overstates its band gap.", "check_against_measurements": "None of these values has been checked against measurements.", "atoms_in_the_cell": {"Ga": 8, "Se": 90}, "density_g_per_cm3": 4.316, "youngs_modulus_gpa": null, "mean_coordination": 2.245, "mean_bond_length_angstrom": 2.37, "formation_energy_ev_per_atom": -0.047, "static_dielectric_constant": 8.49, "refractive_index": 2.64, "tauc_gap_ev": null, "bulk_modulus_gpa": null, "shear_modulus_gpa": null, "electronic_dielectric_constant": 7.13, "hse06_gap_between_levels_at_gamma_ev": 1.83, "failures": [], "structure_relaxed_by_dft": {"cubic_cell_side_angstrom": 14.341, "positions_angstrom": {"Ga": [[8.883, 1.116, 12.93], [6.353, 0.439, 0.713], [0.07, 1.082, 12.35], [13.147, 7.837, 5.489], [2.994, 3.087, 11.467], [12.121, 1.403, 5.899], [9.055, 12.859, 1.293], [9.589, 2.0, 7.384]], "Se": [[0.848, 4.404, 11.023], [4.593, 8.779, 11.761], [12.656, 11.682, 11.449], [11.181, 0.549, 10.29], [11.449, 9.383, 4.786], [13.815, 8.033, 7.751], [5.539, 5.069, 8.242], [4.915, 10.428, 4.257], [14.267, 4.386, 5.46], [2.766, 6.43, 6.045], [3.227, 7.328, 0.723], [9.463, 12.015, 3.483], [12.834, 0.667, 14.102], [3.5, 2.675, 1.428], [2.259, 12.776, 14.157], [4.212, 8.165, 6.798], [7.749, 12.875, 4.882], [11.921, 10.873, 1.587], [11.177, 2.17, 3.823], [14.132, 8.092, 11.839], [7.29, 1.737, 4.039], [9.174, 2.865, 5.0], [1.361, 11.157, 1.265], [9.268, 5.555, 2.614], [14.219, 0.388, 5.412], [2.294, 1.489, 13.048], [3.116, 9.125, 13.546], [6.267, 1.421, 12.802], [0.279, 13.23, 10.921], [4.354, 0.566, 2.008], [4.13, 5.064, 12.219], [7.593, 2.042, 8.623], [6.704, 7.374, 14.252], [6.633, 12.246, 0.594], [1.979, 1.493, 8.322], [7.096, 6.856, 7.687], [11.015, 6.971, 10.402], [6.66, 3.544, 2.615], [12.525, 5.745, 4.568], [13.786, 12.128, 2.244], [10.854, 7.222, 2.071], [2.269, 13.524, 8.228], [8.55, 8.798, 13.903], [13.091, 2.93, 0.337], [1.333, 4.876, 8.729], [9.569, 5.23, 9.807], [10.158, 10.316, 8.989], [9.406, 13.66, 11.462], [3.633, 13.208, 6.328], [10.878, 3.804, 0.07], [5.748, 12.526, 3.685], [13.574, 10.189, 12.878], [12.295, 11.477, 5.578], [0.96, 3.456, 3.605], [10.092, 3.097, 12.333], [9.384, 9.009, 1.731], [13.975, 6.346, 0.79], [10.729, 12.027, 14.178], [7.002, 12.2, 12.542], [1.743, 5.603, 0.074], [3.29, 7.62, 10.197], [9.112, 5.691, 7.552], [12.778, 6.67, 13.074], [6.335, 3.288, 7.017], [5.41, 13.764, 11.861], [3.905, 2.325, 9.416], [11.692, 13.453, 8.556], [8.285, 6.613, 4.478], [14.214, 10.886, 6.75], [8.764, 0.942, 1.031], [14.149, 1.381, 3.282], [9.657, 8.873, 10.744], [11.69, 2.972, 7.654], [6.566, 10.223, 8.088], [4.429, 3.911, 3.227], [1.546, 10.64, 5.12], [0.663, 8.761, 3.887], [6.289, 12.384, 8.875], [5.823, 8.993, 2.576], [2.036, 12.067, 11.92], [6.398, 4.985, 11.532], [2.421, 7.131, 3.854], [5.697, 13.926, 7.19], [2.973, 9.223, 8.46], [13.516, 5.763, 8.307], [6.083, 7.019, 3.779], [7.41, 5.222, 13.661], [10.298, 14.066, 6.675], [13.532, 2.731, 10.845], [8.726, 9.875, 7.182]]}}, "notes_on_the_results": {"why_null": "Values of tauc_gap_ev that aren't known to be sound are left out. Values of youngs_modulus_gpa, bulk_modulus_gpa and shear_modulus_gpa that aren't known to be sound are left out."}, "run_times": ["melt and quench on a learned NEP in LAMMPS, and an anneal on PET-MAD-S 1.6, of which only 4 hot melts are used here, 6 runs (97 to 104 atoms): 726 to 1,216 s each on 4 vCPUs (AMD EPYC, Intel Xeon).", "r²SCAN+rVV10 dynamics in the DFT code, for one of a quench's four stages, 16 runs (98 to 104 atoms): 173 to 256 s each on one H200.", "r²SCAN+rVV10 relaxation, 4 runs (98 to 104 atoms): 227 to 440 s each on 8 vCPUs (AMD EPYC).", "r²SCAN optical spectrum and HSE06 levels in the DFT code, 4 runs (98 to 104 atoms): 124 to 220 s each on 16 vCPUs (AMD EPYC).", "r²SCAN+rVV10 elastic constants in the DFT code, with the ions' moves proposed by the learned potential PET-MAD-S 1.6, 4 runs (98 to 104 atoms): 220 to 1,256 s each on 16 vCPUs (AMD EPYC, Intel Xeon).", "r²SCAN response to a field in the DFT code, 2 runs (98 atoms): 938 to 1,296 s each on 16 vCPUs (Intel Xeon).", "r²SCAN+rVV10 force constants in the DFT code, along moves proposed by the learned potential PET-MAD-S 1.6, 2 runs (98 atoms): 165 to 306 s each on 16 vCPUs (AMD EPYC, Intel Xeon)."]}